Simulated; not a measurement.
{"formula": "BaTa2O6", "space_group": "P-31m", "property": "point defect", "of": {"defect": "Cl on O's site"}, "method": {"name": "DD-RSH-CAM supercell at one k-point, with the atoms held where r²SCAN left them after a search in PBEsol, and corrected for its size", "program": "VASP 6.6.1, with our DFT code for the band gap and the permittivities, and pydefect 0.10.1 for the correction", "known_error": "Seventeen donors' levels were 0.19 eV from measured ones on average, but the six deeper than 0.1 eV were 0.4 off and the worst 1.7."}, "notes": ["Charges from +1 to −1 were calculated, in a supercell of 72 atoms whose images lie 10.7 Å apart. There, at one mean-value k-point, away from Γ, VASP relaxed ten defect structures with PBEsol, and then, with r²SCAN, the best at each charge that the defect held. A relaxation stops, often at its first step in the second functional, once it is predicted to gain under 4 meV more in the first or 8 meV in the second, and that gain is counted. One that runs out of steps may have up to 50 meV left. The size correction (after Kumagai and Oba) uses a static permittivity of 9.5 to 18.3 by axis.", "Only the nearest neighbours are listed, so longer bonds may be left out.", "The remaining notes are on the crystal's structure and ground state.", "In a wide-gap oxide of Ti, V, Nb, Ta, Mo or W, the gap in r²SCAN is typically 0 to 15% below the measured edge of absorption, by our tests."], "caution": "Some of these results are doubtful; see the notes after them.", "structure": {"cell": {"a": 5.351, "c": 5.679}, "sites": [["Ba", "1a", 0, 0, 0], ["Ta", "2d", "1/3", "2/3", 0.5], ["O", "6k", 0.3953, 0, 0.303]], "relaxed_in": "r²SCAN", "starting_structure": "a calculated one from the Alexandria database"}, "values": {"host_band_gap_eV": 7.63, "stable_charges": null, "transition_levels": [{"charges": "+1/-1", "above_valence_band_eV": null, "below_conduction_band_eV": null}]}, "ground_state": {"method": "r²SCAN", "program": "our DFT code", "energy_above_hull_meV_per_atom": 17, "magnetic_order": "none"}, "notes_on_the_results": {"notes": ["VASP then ran DD-RSH-CAM on three of the defect's structures and on the perfect cell, with the atoms held. Those are the states that were stable in r²SCAN or might become so, and the hybrid hasn't tested any other charge. The valence-band top is the perfect cell's highest level, moved by r²SCAN's step from its k-point to the true top, and the gap of 7.6 eV is DD-RSH-CAM's by our DFT code. These values leave out spin–orbit coupling, which narrows the ground state's gap by 0.05 eV. DD-RSH-CAM's share of exact exchange falls from 100% at short range to 27% at long range, which is the inverse of the crystal's electronic permittivity, and is half way between at 0.4 Å. Where a band edge is made of d levels whose shell isn't full, DD-RSH-CAM's gap can be far too wide: by 1 to 3 eV in the monoxides from MnO to NiO (Liu et al., 2020, J. Phys.: Condens. Matter 32, 015502). In our tests it is 0.7 eV too wide in TiO₂, whose shell is empty, and in LiCoO₂, whose cobalt has no moment, it is 6.5 eV where HSE06 gives 4.2.", "The study in r²SCAN has these doubts. At a charge of −1, but for the move of the conduction-band bottom to HSE06's, electrons are bound hardly more deeply than in the perfect crystal, if at all, and may lie on the host. So that charge isn't counted. Whether a charge more negative than +1 is stable isn't known, since that turns on an energy that this method can't give. The hybrid ran only on its structures, so a level beside a charge of −1 isn't settled here either.", "As the Fermi level rises through the gap, the defect's charge seems to go from +1 to −1. (+1/−1) isn't settled, and came out 5.89 eV above the valence-band top and 1.74 eV below the conduction-band bottom. It takes more than one electron at once, but there the charge 0 lies 0.08 eV higher, so near that a negative U isn't shown.", "Counting from the valence-band top, the study from r²SCAN's energies, in HSE06's gap of 5.9 eV, has (+1/−1) at 4.68 eV. That puts (+1/−1) 1.25 eV below HSE06's conduction-band bottom. Not all of that study's levels are settled.", "At a charge of +1, it has 2 Ta at 2.58 Å, 5 O at 2.86 to 3.02 Å and 2 Ba at 3.01 to 3.42 Å, where O had 2 Ta at 1.99 Å, 5 O at 2.50 to 2.85 Å and 1 Ba at 2.73 Å, and lies 0.6 Å off the site. At a charge of −1, it has 2 Ta at 2.59 to 2.63 Å, 6 O at 2.90 to 3.13 Å and 2 Ba at 2.97 to 3.51 Å, where O had 2 Ta at 1.99 Å, 5 O at 2.50 to 2.85 Å and 2 Ba at 2.73 to 3.67 Å, and lies 0.6 Å off the site.", "At a charge of −1, DD-RSH-CAM leaves a force of 0.8 eV/Å, net of any in the perfect cell, on an atom, so that state might gain up to some tenths of an eV by relaxing.", "The remaining notes are on the crystal's structure and ground state.", "The crystal lies 17 meV per atom above another structure of this formula, one built by analogy with a form of BaNb₂O₆, in space group Pbam."]}, "run_times": {"this_property": ["Our DFT code, r²SCAN DFPT permittivity and Born charges with their ground state (9 atoms, 81 k-points, further k-points of its own for the field's response): 15 s on 4 vCPUs (AMD EPYC).", "Our DFT code, RPA@r²SCAN dielectric matrix at one q-point with its ground state (9 atoms, 3 k-points, 1,264 empty bands, 150 eV screening cutoff): 6 s on 16 vCPUs (AMD EPYC).", "Our DFT code, DD-RSH-CAM single point (9 atoms, 4×4×4 k-mesh): 9 s on 16 vCPUs (AMD EPYC).", "Our DFT code, DD-RSH-CAM's screened stand-in single point with band energies (9 atoms, 4×4×4 k-mesh, bands at 5 k-points): 29 s on 16 vCPUs (AMD EPYC).", "Our DFT code, r²SCAN single point (9 atoms, 81 k-points): 4 s on 4 vCPUs (AMD EPYC 9R45).", "Our DFT code, HSE06 single point with band energies (9 atoms, 4×4×4 k-mesh, bands at 5 k-points): 67 s on 16 vCPUs (Intel Xeon).", "Our DFT code, r²SCAN single point with band energies (9 atoms, 180 k-points, bands at 4 k-points): 8 s on 4 vCPUs (Intel Xeon 6975P-C).", "Our DFT code, r²SCAN DFPT Γ-point phonons, permittivity and Born charges with their ground state (9 atoms, 81 k-points, further k-points of its own for the field's response): 13 s on 16 vCPUs (AMD EPYC).", "pydefect, finite-size charge corrections, 11 runs: 2 to 4 s each on 4 vCPUs, summing to 31 s.", "Its runs, timed or not, include those on the perfect crystal, and the semilocal search for the defect's structures."]}}